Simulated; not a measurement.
{"formula": "La2Pd4Sn3Bi", "space_group": "P-4m2", "property": "relaxed structure and formation energy", "method": {"name": "r²SCAN", "program": "our DFT code", "known_error": "On alloys and other crystals with few anions or none in our tests, it missed measured formation enthalpies by 0.05 eV per atom and volumes by 1.5% on average. Its competing phases and elements may have used any of our builds. Put on one zero, their energies agreed within 0.13 meV per atom in nine of ten, but about one magnetic run in fifty ended in another state."}, "notes": ["A learned potential took the relaxation's first steps, and DFT finished it. No distortion of lower symmetry was looked for, except any that an order of spins or orbitals brings, so the crystal may be unstable against one.", "The values with spin–orbit coupling rest on a further run, with no atom moved. All the others leave it out. In our tests on six compounds, our DFT code and VASP differed by 0.01 eV per atom on average in the coupling's effect on the formation energy.", "The hull is built from a list of measured and predicted phases of these elements, in the same method. Most of those were relaxed by a learned potential and then loosely by DFT, which in a few left the potential's cell as it was.", "In our tests the cohesive energies of 22 transition metals missed by 0.4 eV per atom on average, and a compound carries its elements' errors in proportion.", "Without spin–orbit coupling, which lowers free atoms of Tl, Pb, Bi and Po, the cohesive energy is too high.", "The states at the Fermi level are averaged over about 0.1 eV.", "A label such as Pd1 counts that element's sites, in the structure's order.", "Our list of phases has no other structure of this formula, so none was compared.", "r²SCAN puts grey tin, the reference for Sn, about 0.1 eV per atom too far below white tin, the metal (against the real difference in Mehl et al., arXiv:2010.07168). So a metal's formation energy can be about 0.1 eV too high for each Sn atom, as our fit to measured intermetallics also finds, with a wide scatter. That changes its energy above the hull only where elemental Sn is a competing phase."], "structure": {"cell": {"a": 4.659, "c": 10.767}, "sites": [["La", "2g", 0, 0.5, 0.237], ["Pd", "1a", 0, 0, 0], ["Pd", "1b", 0.5, 0.5, 0], ["Pd", "2g", 0, 0.5, 0.6365], ["Sn", "1c", 0.5, 0.5, 0.5], ["Sn", "2g", 0, 0.5, 0.8785], ["Bi", "1d", 0, 0, 0.5]], "relaxed_in": "r²SCAN", "before_relaxation": {"source": "a calculated one from the Alexandria database", "space_group": "P-4m2", "cell": {"a": 4.677, "c": 10.878}, "sites": [["La", "2g", 0, 0.5, 0.235], ["Pd", "1a", 0, 0, 0], ["Pd", "1b", 0.5, 0.5, 0], ["Pd", "2g", 0, 0.5, 0.6378], ["Sn", "1c", 0.5, 0.5, 0.5], ["Sn", "2g", 0, 0.5, 0.8774], ["Bi", "1d", 0, 0, 0.5]]}}, "values": {"formation_energy_eV_per_atom": -0.808, "energy_above_hull_meV_per_atom": 55, "cohesive_energy_eV_per_atom": 4.44, "band_gap_eV": 0.0, "states_at_fermi_level_per_eV_per_atom": 0.59, "unenhanced_sommerfeld_coefficient_mJ_per_K2_per_mol_of_atoms": 1.4, "density_g_per_cm3": 9.01, "volume_Å3_per_atom": 23.37, "magnetic_order": "none", "formation_energy_with_spin_orbit_eV_per_atom": -0.793, "band_gap_with_spin_orbit_eV": 0.0, "states_at_fermi_level_with_spin_orbit_per_eV_per_atom": 0.59, "dimensions_of_bonding": 3, "is_polar": false, "nearest_neighbours_Å": {"Pd–Sn": 2.61, "Pd–Bi": 2.75, "La–Pd": 3.45}, "neighbours": {"La": "8 Pd (4 at 3.45 and 4 at 3.56 Å), 6 Sn (4 at 3.52 and 2 at 3.67 Å) and 2 Bi at 3.67 Å [1 more Sn at 3.86 Å]", "Pd1 and Pd2": "4 Sn at 2.67 Å, 4 Pd at 3.29 Å and 4 La at 3.45 Å", "Pd3": "3 Sn (1 at 2.61 and 2 at 2.75 Å), 2 Bi at 2.75 Å and 4 La at 3.56 Å", "Sn1": "4 Pd at 2.75 Å, 4 Bi at 3.29 Å and 4 La at 3.67 Å [distorted cuboctahedron]", "Sn2": "5 Pd (1 at 2.61 and 4 at 2.67 Å) and 4 La at 3.52 Å [1 more La at 3.86 Å]", "Bi": "4 Pd at 2.75 Å, 4 Sn at 3.29 Å and 4 La at 3.67 Å [distorted cuboctahedron]"}, "lowest_mixture_of_other_formulas": [{"formula": "LaPd2Sn2", "space_group": "P4/nmm", "share_of_atoms": 0.5, "formation_energy_eV_per_atom": -0.861, "structure_is_by_analogy": true}, {"formula": "LaPdBi", "space_group": "F-43m", "share_of_atoms": 0.3, "formation_energy_eV_per_atom": -1.103, "structure_is_from": "the Materials Project"}, {"formula": "PdSn", "space_group": "Pnma", "share_of_atoms": 0.2, "formation_energy_eV_per_atom": -0.503, "structure_is_from": "the Materials Project"}], "energy_above_that_mixture_meV_per_atom": 55}, "notes_on_the_results": {"notes": ["The formation energy is relative to double hcp La, fcc Pd (ferromagnetic in r²SCAN, unlike the real metal; the moments lower that metal by about 10 meV per Pd atom), grey Sn and rhombohedral Bi.", "No lower state came from starting with parallel or opposed spins."]}, "run_times": {"relaxation_and_ground_state": ["The learned potential PET-MAD, first guess at the structure, which DFT may not use (10 atoms): 13 s on 4 vCPUs (Intel Xeon).", "Our DFT code, r²SCAN single point, 9 runs: from 12 s (10 atoms, 128 k-points, light settings) to 48 s (20 atoms, 64 k-points, spin-polarised, light settings) on 4 vCPUs (AMD EPYC), summing to 4.2 min.", "Our DFT code, r²SCAN single point, 2 runs (20 atoms, 64 k-points, spin-polarised, light settings): 25 to 29 s each on 16 vCPUs (AMD EPYC).", "Our DFT code, r²SCAN relaxation, 2 runs (10 atoms): 17 s (192 k-points, 6 steps) and 18 s (384 k-points, 5 steps) on 16 vCPUs (AMD EPYC).", "Our DFT code, r²SCAN single point with band energies (10 atoms, 196 k-points, bands at 111 k-points): 15 s on 16 vCPUs (AMD EPYC).", "Our DFT code, r²SCAN single point with density of states (10 atoms, 147 k-points, 1,176-point k-mesh for the density of states): 18 s on 16 vCPUs (AMD EPYC).", "Our DFT code, r²SCAN+SOC single point with density of states (10 atoms, 147 k-points, 1,176-point k-mesh for the density of states): 64 s on 16 vCPUs (AMD EPYC).", "Together these used 67 vCPU-minutes."]}}